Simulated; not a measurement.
{"series": "B in conducting carbides, between the sites", "what_changes": "the host", "about": "These values are gathered from the members' own records, and the series may have further members that aren't given here. A pair of members is compared in the methods that have both. The methods disagree on it if two put it in opposite orders, each by more than any stated margin, and it's otherwise too close to tell if one is within that margin. Signs are counted likewise. A percentage is null where the mean size is within the margin. Agreement between methods doesn't show that they're right.", "quantities": [{"quantity": "the static solution energy from the guest's element, in eV", "methods_and_checks": ["The guest's element is taken as α-rhombohedral B. Calculated in VASP, in an ideal crystal, at r²SCAN's structures, which began from learned potentials' searches. The other methods are single points. We found no sound measurement for this sort of guest and host, so these values are unchecked."], "members": [{"member": "TiC", "r²SCAN": 1.96, "r²SCAN+rVV10": 1.97, "PBEsol": 1.71, "RPBE": 1.75}, {"member": "Ti₂AlC", "r²SCAN": 0.24, "r²SCAN+rVV10": 0.18, "PBEsol": 0.29, "RPBE": 0.39}, {"member": "Ti₃SiC₂", "r²SCAN": 0.18, "r²SCAN+rVV10": 0.14, "PBEsol": 0.14, "RPBE": 0.25}, {"member": "VC", "note": "Its own record lists a doubt.", "r²SCAN": 1.78, "r²SCAN+rVV10": 1.8, "PBEsol": 1.59, "RPBE": 1.57}, {"member": "V₂AlC", "r²SCAN": 1.82, "r²SCAN+rVV10": 1.8, "PBEsol": 1.81, "RPBE": 1.78}, {"member": "ZrC", "r²SCAN": 2.55, "r²SCAN+rVV10": 2.56, "PBEsol": 2.38, "RPBE": 2.39}, {"member": "NbC", "note": "Its own record lists a doubt.", "r²SCAN": 3.26, "r²SCAN+rVV10": 3.28, "PBEsol": 3.13, "RPBE": 3.11}, {"member": "Mo₂C", "r²SCAN": 0.69, "r²SCAN+rVV10": 0.7, "PBEsol": 0.67, "RPBE": 0.68}, {"member": "HfC", "r²SCAN": 2.96, "r²SCAN+rVV10": 2.97, "PBEsol": 2.76, "RPBE": 2.8}, {"member": "TaC", "r²SCAN": 3.98, "r²SCAN+rVV10": 3.99, "PBEsol": 3.68, "RPBE": 3.75}, {"member": "Ta₂AlC", "note": "In its lowest form the guest has taken a host atom's site, and pushed that atom out. In the lowest interstitial at least one of the host's atoms has left its own site, which may take a high barrier. The values assume that such an atom stays near, though it may go off altogether and leave the guest with a vacancy. By the quicker settings, the guest in the undisturbed crystal lies about 0.5 eV higher, and would have a higher solution energy, a stronger binding to vacancies and perhaps a lower barrier, by up to that much. Its own record lists a doubt.", "r²SCAN": 0.93, "r²SCAN+rVV10": 0.96, "PBEsol": 1.17, "RPBE": 0.96}, {"member": "Ta₂C", "r²SCAN": 0.29, "r²SCAN+rVV10": 0.29, "PBEsol": -0.09, "RPBE": 0.11}, {"member": "WC", "r²SCAN": 0.83, "r²SCAN+rVV10": 0.8, "PBEsol": 0.72, "RPBE": 0.86}], "agreement": {"margin": 0.03, "all methods": {"on_each_member's_sign": {"agree": 12, "disagree": 1}, "on_each_pair's_order": {"agree": 74, "disagree": 3, "too_close_to_tell": 1}}, "r²SCAN+rVV10 against r²SCAN": {"on_each_member's_sign": {"agree": 13, "disagree": 0}, "on_each_pair's_order": {"agree": 77, "disagree": 0, "too_close_to_tell": 1}, "mean_difference": -0.00231, "mean_absolute_difference_as_percent_of_the_mean_size": 1.3, "mean_absolute_difference_in_changes_between_members_as_percent_of_their_mean_size": 2.0}, "PBEsol against r²SCAN": {"on_each_member's_sign": {"agree": 12, "disagree": 1}, "on_each_pair's_order": {"agree": 75, "disagree": 3}, "mean_difference": -0.116, "mean_absolute_difference_as_percent_of_the_mean_size": 9.7, "mean_absolute_difference_in_changes_between_members_as_percent_of_their_mean_size": 12.8}, "RPBE against r²SCAN": {"on_each_member's_sign": {"agree": 13, "disagree": 0}, "on_each_pair's_order": {"agree": 75, "disagree": 2, "too_close_to_tell": 1}, "mean_difference": -0.0823, "mean_absolute_difference_as_percent_of_the_mean_size": 7.6, "mean_absolute_difference_in_changes_between_members_as_percent_of_their_mean_size": 9.9}}}, {"quantity": "the static migration barrier in the easiest direction, in eV", "methods_and_checks": ["Calculated in VASP, in an ideal crystal, at r²SCAN's structures, which began from learned potentials' searches. The other methods are single points. A check against measurements of B, C, N or O in compounds had too few cases for a verdict."], "members": [{"member": "TiC", "note": "With vacancies in equilibrium, r²SCAN has at most about 10^-5 of the guests as interstitials at 400 °C.", "r²SCAN": 1.28, "r²SCAN+rVV10": 1.33, "PBEsol": 1.56, "RPBE": 1.29}, {"member": "Ti₂AlC", "r²SCAN": 1.1, "r²SCAN+rVV10": 1.12, "PBEsol": 1.05, "RPBE": 0.98}, {"member": "Ti₃SiC₂", "r²SCAN": 1.43, "r²SCAN+rVV10": 1.46, "PBEsol": 1.48, "RPBE": 1.36}, {"member": "VC", "note": "With vacancies in equilibrium, r²SCAN has at most about 10^-11 of the guests as interstitials at 400 °C. Its own record lists a doubt.", "r²SCAN": 2.24, "r²SCAN+rVV10": 2.28, "PBEsol": 2.51, "RPBE": 2.19}, {"member": "V₂AlC", "note": "With vacancies in equilibrium, r²SCAN has at most about 10^-7 of the guests as interstitials at 400 °C.", "r²SCAN": 0.79, "r²SCAN+rVV10": 0.81, "PBEsol": 0.79, "RPBE": 0.7}, {"member": "ZrC", "note": "With vacancies in equilibrium, r²SCAN has at most about 10^-9 of the guests as interstitials at 400 °C.", "r²SCAN": 0.38, "r²SCAN+rVV10": 0.41, "PBEsol": 0.64, "RPBE": 0.46}, {"member": "NbC", "note": "With vacancies in equilibrium, r²SCAN has at most about 10^-22 of the guests as interstitials at 400 °C. Its own record lists a doubt.", "r²SCAN": 1.23, "r²SCAN+rVV10": 1.26, "PBEsol": 1.49, "RPBE": 1.27}, {"member": "Mo₂C", "note": "With vacancies in equilibrium, r²SCAN has at most about 10^-5 of the guests as interstitials at 400 °C. Its own record lists a doubt.", "r²SCAN": 2.2, "r²SCAN+rVV10": 2.22, "PBEsol": 2.26, "RPBE": 2.14}, {"member": "HfC", "note": "With vacancies in equilibrium, r²SCAN has at most about 10^-10 of the guests as interstitials at 400 °C.", "r²SCAN": 0.62, "r²SCAN+rVV10": 0.66, "PBEsol": 0.81, "RPBE": 0.62}, {"member": "TaC", "note": "With vacancies in equilibrium, r²SCAN has at most about 10^-29 of the guests as interstitials at 400 °C.", "r²SCAN": 1.28, "r²SCAN+rVV10": 1.31, "PBEsol": 1.53, "RPBE": 1.31}, {"member": "Ta₂AlC", "note": "In its lowest form the guest has taken a host atom's site, and pushed that atom out. In the lowest interstitial at least one of the host's atoms has left its own site, which may take a high barrier. The values assume that such an atom stays near, though it may go off altogether and leave the guest with a vacancy. By the quicker settings, the guest in the undisturbed crystal lies about 0.5 eV higher, and would have a higher solution energy, a stronger binding to vacancies and perhaps a lower barrier, by up to that much. With vacancies in equilibrium, r²SCAN has at most about 10^-5 of the guests as interstitials at 400 °C. Its own record lists a doubt.", "r²SCAN": 1.39, "r²SCAN+rVV10": 1.34, "PBEsol": 1.09, "RPBE": 1.29}, {"member": "Ta₂C", "note": "Its own record lists a doubt.", "r²SCAN": 3.72, "r²SCAN+rVV10": 3.77, "PBEsol": 3.91, "RPBE": 3.64}, {"member": "WC", "note": "Its own record lists a doubt.", "r²SCAN": 4.54, "r²SCAN+rVV10": 4.56, "PBEsol": 4.35, "RPBE": 4.16}], "agreement": {"margin": 0.03, "all methods": {"on_each_member's_sign": {"agree": 13, "disagree": 0}, "on_each_pair's_order": {"agree": 69, "disagree": 5, "too_close_to_tell": 4}}, "r²SCAN+rVV10 against r²SCAN": {"on_each_member's_sign": {"agree": 13, "disagree": 0}, "on_each_pair's_order": {"agree": 75, "disagree": 0, "too_close_to_tell": 3}, "mean_difference": 0.0254, "mean_absolute_difference_as_percent_of_the_mean_size": 1.9, "mean_absolute_difference_in_changes_between_members_as_percent_of_their_mean_size": 1.8}, "PBEsol against r²SCAN": {"on_each_member's_sign": {"agree": 13, "disagree": 0}, "on_each_pair's_order": {"agree": 70, "disagree": 5, "too_close_to_tell": 3}, "mean_difference": 0.0977, "mean_absolute_difference_as_percent_of_the_mean_size": 10.6, "mean_absolute_difference_in_changes_between_members_as_percent_of_their_mean_size": 16.6}, "RPBE against r²SCAN": {"on_each_member's_sign": {"agree": 13, "disagree": 0}, "on_each_pair's_order": {"agree": 73, "disagree": 0, "too_close_to_tell": 5}, "mean_difference": -0.0608, "mean_absolute_difference_as_percent_of_the_mean_size": 5.0, "mean_absolute_difference_in_changes_between_members_as_percent_of_their_mean_size": 9.1}}}, {"quantity": "log₁₀ of a lone interstitial's diffusivity in m²/s, in the fastest direction at 400 °C, by transition-state theory with the guest's own vibrations", "methods_and_checks": ["Calculated in VASP, in an ideal crystal, at r²SCAN's structures, which began from learned potentials' searches. The other methods are single points. A check against measurements of B, C, N or O in compounds had too few cases for a verdict."], "members": [{"member": "TiC", "note": "With vacancies in equilibrium, r²SCAN has at most about 10^-5 of the guests as interstitials at 400 °C.", "r²SCAN": -16.1, "r²SCAN+rVV10": -16.4, "PBEsol": -18.1, "RPBE": -16.1}, {"member": "Ti₂AlC", "r²SCAN": -14.4, "r²SCAN+rVV10": -14.5, "PBEsol": -14.0, "RPBE": -13.4}, {"member": "Ti₃SiC₂", "r²SCAN": -16.6, "r²SCAN+rVV10": -16.8, "PBEsol": -17.0, "RPBE": -16.1}, {"member": "VC", "note": "With vacancies in equilibrium, r²SCAN has at most about 10^-11 of the guests as interstitials at 400 °C. Its own record lists a doubt.", "r²SCAN": -23.2, "r²SCAN+rVV10": -23.6, "PBEsol": -25.3, "RPBE": -22.9}, {"member": "V₂AlC", "note": "With vacancies in equilibrium, r²SCAN has at most about 10^-7 of the guests as interstitials at 400 °C.", "r²SCAN": -12.7, "r²SCAN+rVV10": -12.9, "PBEsol": -12.7, "RPBE": -12.0}, {"member": "ZrC", "note": "With vacancies in equilibrium, r²SCAN has at most about 10^-9 of the guests as interstitials at 400 °C.", "r²SCAN": -9.8, "r²SCAN+rVV10": -10.1, "PBEsol": -11.8, "RPBE": -10.4}, {"member": "NbC", "note": "With vacancies in equilibrium, r²SCAN has at most about 10^-22 of the guests as interstitials at 400 °C. Its own record lists a doubt.", "r²SCAN": -16.1, "r²SCAN+rVV10": -16.4, "PBEsol": -18.1, "RPBE": -16.5}, {"member": "Mo₂C", "note": "With vacancies in equilibrium, r²SCAN has at most about 10^-5 of the guests as interstitials at 400 °C. Its own record lists a doubt.", "r²SCAN": -22.3, "r²SCAN+rVV10": -22.5, "PBEsol": -22.8, "RPBE": -21.8}, {"member": "HfC", "note": "With vacancies in equilibrium, r²SCAN has at most about 10^-10 of the guests as interstitials at 400 °C.", "r²SCAN": -11.6, "r²SCAN+rVV10": -11.9, "PBEsol": -13.1, "RPBE": -11.6}, {"member": "TaC", "note": "With vacancies in equilibrium, r²SCAN has at most about 10^-29 of the guests as interstitials at 400 °C.", "r²SCAN": -16.5, "r²SCAN+rVV10": -16.7, "PBEsol": -18.4, "RPBE": -16.7}, {"member": "Ta₂AlC", "note": "In its lowest form the guest has taken a host atom's site, and pushed that atom out. In the lowest interstitial at least one of the host's atoms has left its own site, which may take a high barrier. The values assume that such an atom stays near, though it may go off altogether and leave the guest with a vacancy. By the quicker settings, the guest in the undisturbed crystal lies about 0.5 eV higher, and would have a higher solution energy, a stronger binding to vacancies and perhaps a lower barrier, by up to that much. With vacancies in equilibrium, r²SCAN has at most about 10^-5 of the guests as interstitials at 400 °C. Its own record lists a doubt.", "r²SCAN": -16.9, "r²SCAN+rVV10": -16.6, "PBEsol": -14.7, "RPBE": -16.2}, {"member": "Ta₂C", "note": "Its own record lists a doubt.", "r²SCAN": -33.6, "r²SCAN+rVV10": -34.0, "PBEsol": -34.8, "RPBE": -32.8}, {"member": "WC", "note": "Its own record lists a doubt.", "r²SCAN": -39.9, "r²SCAN+rVV10": -40.1, "PBEsol": -38.5, "RPBE": -37.1}], "agreement": {"margin": 0.3, "all methods": {"on_each_member's_sign": {"agree": 13, "disagree": 0}, "on_each_pair's_order": {"agree": 67, "disagree": 6, "too_close_to_tell": 5}}, "r²SCAN+rVV10 against r²SCAN": {"on_each_member's_sign": {"agree": 13, "disagree": 0}, "on_each_pair's_order": {"agree": 70, "disagree": 0, "too_close_to_tell": 8}, "mean_difference": -0.215, "mean_absolute_difference_as_percent_of_the_mean_size": 1.4, "mean_absolute_difference_in_changes_between_members_as_percent_of_their_mean_size": 1.9}, "PBEsol against r²SCAN": {"on_each_member's_sign": {"agree": 13, "disagree": 0}, "on_each_pair's_order": {"agree": 67, "disagree": 6, "too_close_to_tell": 5}, "mean_difference": -0.738, "mean_absolute_difference_as_percent_of_the_mean_size": 7.0, "mean_absolute_difference_in_changes_between_members_as_percent_of_their_mean_size": 17.4}, "RPBE against r²SCAN": {"on_each_member's_sign": {"agree": 13, "disagree": 0}, "on_each_pair's_order": {"agree": 69, "disagree": 2, "too_close_to_tell": 7}, "mean_difference": 0.469, "mean_absolute_difference_as_percent_of_the_mean_size": 3.4, "mean_absolute_difference_in_changes_between_members_as_percent_of_their_mean_size": 9.8}}}]}